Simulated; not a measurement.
{"formula": "Hf2VAuC", "space_group": "P4/mmm", "property": "relaxed structure and formation energy", "method": {"name": "r²SCAN", "program": "our DFT code", "known_error": "On magnetic metals in our tests, it missed measured formation enthalpies by 0.08 eV per atom and volumes by 2% on average. Its competing phases and elements may have used any of our builds. Put on one zero, their energies agreed within 0.13 meV per atom in nine of ten, but about one magnetic run in fifty ended in another state."}, "notes": ["A learned potential took the relaxation's first steps, and DFT finished it. No distortion of lower symmetry was looked for, except any that an order of spins or orbitals brings, so the crystal may be unstable against one.", "The values with spin–orbit coupling rest on a further run, with no atom moved and the spins started along c. All the others leave it out. In our tests on six compounds, our DFT code and VASP differed by 0.01 eV per atom on average in the coupling's effect on the formation energy.", "The hull is built from a list of measured and predicted phases of these elements, in the same method. Most of those were relaxed by a learned potential and then loosely by DFT, which in a few left the potential's cell as it was.", "In our tests the cohesive energies of 22 transition metals missed by 0.4 eV per atom on average, and a compound carries its elements' errors in proportion.", "The states at the Fermi level are averaged over about 0.1 eV.", "The formation energy is relative to hcp Hf, bcc V, fcc Au and graphite.", "Our list of phases has no other structure of this formula, so none was compared.", "r²SCAN can give a metal moments that are too large, or that the real one lacks, and can choose the wrong order."], "structure": {"cell": {"a": 4.462, "c": 4.025}, "sites": [["Hf", "2e", 0, 0.5, 0.5], ["V", "1a", 0, 0, 0], ["Au", "1c", 0.5, 0.5, 0], ["C", "1b", 0, 0, 0.5]], "relaxed_in": "r²SCAN", "before_relaxation": {"source": "a calculated one from the Alexandria database", "space_group": "P4/mmm", "cell": {"a": 4.487, "c": 4.018}, "sites": [["Hf", "2e", 0, 0.5, 0.5], ["V", "1a", 0, 0, 0], ["Au", "1c", 0.5, 0.5, 0], ["C", "1b", 0, 0, 0.5]]}}, "values": {"formation_energy_eV_per_atom": -0.63, "energy_above_hull_meV_per_atom": 46, "cohesive_energy_eV_per_atom": 6.32, "band_gap_eV": 0.0, "states_at_fermi_level_per_eV_per_atom": 0.35, "unenhanced_sommerfeld_coefficient_mJ_per_K2_per_mol_of_atoms": 0.83, "density_g_per_cm3": 12.78, "volume_Å3_per_atom": 16.03, "magnetic_order": "antiferromagnetic", "kind_of_order_is_decided_in_this_method": true, "net_moment_μB_per_formula_unit": 0.0, "formation_energy_with_spin_orbit_eV_per_atom": -0.653, "band_gap_with_spin_orbit_eV": 0.0, "states_at_fermi_level_with_spin_orbit_per_eV_per_atom": 0.35, "dimensions_of_bonding": 3, "is_polar": false, "nearest_neighbours_Å": {"V–C": 2.01, "Hf–C": 2.23, "Hf–Au": 3.0}, "neighbours": {"Hf": "2 C at 2.23 Å (180° apart), 4 V at 3.00 Å, 4 Au at 3.00 Å and 4 Hf at 3.15 Å", "V": "2 C at 2.01 Å (180° apart), 8 Hf at 3.00 Å and 4 Au at 3.15 Å", "Au": "8 Hf at 3.00 Å and 4 V at 3.15 Å [cuboctahedron]", "C": "2 V at 2.01 Å (180° apart) and 4 Hf at 2.23 Å [CV₂Hf₄ octahedron]"}, "lowest_mixture_of_other_formulas": [{"formula": "Hf7AuC5", "space_group": "Cmcm", "share_of_atoms": 0.52, "formation_energy_eV_per_atom": -0.975, "structure_is_by_analogy": true}, {"formula": "Hf3Au4", "space_group": "I4/mmm", "share_of_atoms": 0.28, "formation_energy_eV_per_atom": -0.602, "structure_is_from": "OQMD"}, {"formula": "V", "share_of_atoms": 0.2}], "energy_above_that_mixture_meV_per_atom": 46}, "run_times": {"relaxation_and_ground_state": ["The learned potential PET-OMat, first guess at the structure, which DFT may not use (5 atoms): 9 s on 4 vCPUs (AMD EPYC).", "Our DFT code, r²SCAN single point, 12 runs: from 11 s (5 atoms, 108 k-points, spin-polarised) to 36 s (10 atoms, 320 k-points, spin-polarised, light settings) on 4 vCPUs (Intel Xeon), summing to 4.3 min.", "Our DFT code, r²SCAN single point, 5 runs (spin-polarised): from 16 s (10 atoms, 384 k-points, light settings) to 70 s (20 atoms, 256 k-points) on 16 vCPUs, summing to 2.7 min.", "Our DFT code, r²SCAN relaxation (5 atoms, 490 k-points, spin-polarised, 5 steps): 42 s on 4 vCPUs (Intel Xeon).", "Our DFT code, r²SCAN relaxation, 2 runs (spin-polarised, 5 steps): 36 s (10 atoms, 216 k-points) and 67 s (20 atoms, 144 k-points) on 16 vCPUs (Intel Xeon).", "Our DFT code, r²SCAN single point with band energies (10 atoms, 512 k-points, bands at 247 k-points, spin-polarised): 93 s on 16 vCPUs (Intel Xeon).", "Our DFT code, r²SCAN single point with density of states (10 atoms, 128 k-points, 1,024-point k-mesh for the density of states, spin-polarised): 23 s on 16 vCPUs (Intel Xeon).", "Our DFT code, r²SCAN+SOC single point with density of states (10 atoms, 128 k-points, 1,024-point k-mesh for the density of states): 39 s on 16 vCPUs (AMD EPYC).", "Together these used 2.2 vCPU-hours."]}}